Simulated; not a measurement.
{"material": "amorphous SiO₂/largely crystalline HfO₂ with an oxide layer of 75% Ta and 25% Nb", "family": "dipole layers between amorphous silica and largely crystalline hafnia", "design": {"dopant": "Ta", "codopant": "Nb", "share": 25}, "added_cations_1e14_per_cm2": {"Nb": 1.81, "Ta": 5.44}, "method": "Learned potentials made this structure. NEP89 quenched the two films, and PET-MAD relaxed them, and then, with every mass set to 25 u, melted the middle of the stack at 5000 K, held it at 3200 K for 4.5 ps, cooled it to 1400 K in 9 ps and then to 100 K, and relaxed it. r²SCAN at 500 eV (PAW, Γ point, dipole correction) then relaxed it for up to 12 steps, towards 0.12 eV/Å. Atoms tagged 0 stayed where the potentials put them, and those tagged 2 moved as one body. The undoped stacks' and crystalline oxides' values were calculated beforehand in the DFT code, with the same PAW files. A threshold shift is the vacuum step of a blank, which is the same stack with a layer of HfO₂, less this stack's.", "check_against_measurements": "This method missed its check: for six elements, differences between mean shifts were 0.32 V off, where 0.25 was allowed and predicting no change gives 0.44. That supports a large change's direction, and not its size. The other quantities are unchecked. No measured shift was compared for Nb.", "limits": "There is no silicon channel, gate metal or fixed charge, and the layer was put at the interface by hand. The potentials have no explicit long-range electrostatics. PET-MAD's energies favour large dipoles more than r²SCAN's do, so it probably exaggerates differences between layers. The slab's free faces can set its gap. The melt's height is fixed by an assumed volume for each oxide, which the added thickness mostly repeats.", "note": "This is one small glass. Its step scatters from glass to glass by 0.6 to 1.2 V, depending on the layer, so only the mean of many is a prediction. A state's shares are as the DFT code divides it among the atoms, and another division would give other shares.", "zero_of_the_shifts": "The blank only adds HfO₂ to HfO₂, which should shift nothing, yet its vacuum step lies 0.26 ± 0.05 V from that of the stack with no layer, for an unknown cause. So the zero of these shifts is unsure by about that much, and those from the blank were mostly more negative than the measured ones. This layer's mean shift is negative from the blank and positive from the stack with no layer, so the calculation doesn't show which way it moves a threshold.", "threshold_shift_of_all_cells_V": {"mean": -0.196, "standard_error": 0.076, "cells": 127, "mean_from_the_stack_with_no_layer": 0.067}, "r2SCAN": {"vacuum_step_hafnia_less_silica_eV": -1.592, "slab_gap_eV": 3.556, "highest_filled_state_shares": {"Si": 0.0, "O": 0.95, "Hf": 0.05, "Ta": 0.0, "Nb": 0.0}, "lowest_empty_state_shares": {"Si": 0.0, "O": 0.34, "Hf": 0.05, "Ta": 0.08, "Nb": 0.53}, "threshold_shift_V": -0.713, "largest_force_left_eV_per_angstrom": 0.087, "dopants": {"Nb": {"effective_coordination_number": 5.27, "oxygen_bond_angstrom": 1.956, "share_of_its_oxygens_on_Si": 0.27, "share_of_its_oxygens_on_Hf": 0.55}, "Ta": {"effective_coordination_number": 5.23, "oxygen_bond_angstrom": 1.952, "share_of_its_oxygens_on_Si": 0.22, "share_of_its_oxygens_on_Hf": 0.67}}, "Si_O_Si_bridges": 43, "oxygens_on_one_Si": 10, "O_O_bonds": 0}, "structure_from_the_learned_potentials": {"cell_angstrom": [10.5, 10.5, 30.0], "elements": "Si O Si Si Si O O Si O O Si O O O O O Si O Si O O O O Si O Si Si O O O O Si O O O Si Si Si O O O Si Si Si Si O Si O O O O O O Si O O Si O O O O O O O O O Si O O Si O O Hf Hf O O O O Hf O Hf O O O O O O O Hf O O O O Hf Hf O O O Hf Hf O O Hf Hf O O O Hf O O O O O O O Hf Hf O Hf O O O O O O O O Hf O Hf O Hf Hf O O Hf O Hf O Hf O Hf Hf O O O O Ta O O Nb O O Ta O O O Ta O Ta O Nb O O O O Ta O O O Ta O", "tags": "0001010000011000011101010110001101000011101101101010110000110100111010112122212111221112112122221221222122112211222122111122111212112112212211111111111111111111111111111111", "positions_angstrom": [[4.517, 4.554, 6.285], [3.075, 4.313, 6.979], [4.161, 9.939, 6.303], [7.563, 0.21, 12.469], [8.043, 7.101, 6.368], [4.598, 0.87, 10.165], [4.951, 3.144, 5.629], [3.866, 0.668, 8.783], [1.1, 3.578, 8.645], [8.564, 9.489, 8.734], [5.426, 1.963, 6.646], [10.097, 0.497, 10.6], [9.196, 2.302, 15.284], [9.339, 2.092, 8.374], [1.422, 2.11, 6.538], [8.844, 5.83, 5.772], [1.598, 0.598, 7.119], [6.673, 7.807, 13.522], [4.51, 0.57, 11.718], [8.114, 9.581, 11.429], [9.036, 8.365, 6.43], [2.586, 4.144, 12.137], [6.899, 2.22, 7.211], [1.021, 4.176, 12.562], [2.257, 0.732, 8.597], [5.818, 5.538, 11.363], [9.286, 9.554, 10.278], [7.51, 6.721, 7.866], [4.508, 1.939, 8.0], [8.569, 0.456, 6.477], [1.864, 7.689, 12.032], [0.345, 7.191, 11.74], [5.689, 4.797, 7.392], [9.51, 3.271, 10.502], [2.621, 10.382, 6.083], [6.006, 6.187, 8.164], [9.541, 4.578, 6.487], [8.461, 1.982, 6.992], [4.844, 6.392, 12.382], [5.782, 5.988, 9.785], [10.222, 8.194, 10.542], [9.264, 9.726, 7.267], [3.998, 3.468, 12.531], [2.781, 8.833, 12.727], [1.624, 3.633, 7.092], [8.422, 1.58, 12.232], [1.415, 10.039, 14.96], [5.227, 0.574, 5.831], [7.315, 5.716, 11.984], [0.638, 4.596, 6.228], [5.901, 4.211, 16.622], [5.017, 7.252, 7.444], [10.285, 10.059, 15.07], [5.164, 7.28, 13.722], [9.304, 4.631, 8.121], [4.519, 5.859, 5.294], [5.155, 7.275, 5.817], [0.322, 10.137, 7.311], [7.724, 10.463, 14.085], [3.628, 9.72, 11.694], [6.736, 7.377, 5.433], [3.38, 3.083, 17.062], [4.384, 8.617, 5.396], [4.37, 9.854, 7.942], [8.426, 7.193, 15.392], [0.455, 2.625, 12.291], [9.777, 1.926, 11.402], [8.979, 3.137, 5.97], [3.885, 8.274, 13.783], [10.008, 3.449, 9.006], [3.872, 1.852, 12.455], [10.344, 8.198, 17.211], [3.678, 2.98, 23.185], [1.9, 6.508, 20.562], [8.921, 1.569, 22.7], [3.68, 1.607, 24.66], [1.931, 4.098, 22.883], [3.664, 8.015, 20.823], [0.179, 2.983, 23.181], [3.741, 2.752, 20.98], [5.547, 1.565, 20.484], [8.573, 4.638, 16.739], [5.427, 1.569, 22.699], [3.676, 6.867, 24.631], [1.972, 9.788, 19.811], [0.072, 8.017, 20.954], [8.664, 8.282, 18.999], [1.933, 9.354, 22.871], [5.466, 6.668, 20.54], [0.44, 0.398, 17.777], [7.179, 4.428, 24.704], [9.42, 5.726, 18.787], [3.675, 4.425, 24.706], [0.182, 8.238, 23.152], [5.427, 5.576, 24.269], [8.927, 4.095, 22.889], [1.917, 2.474, 19.15], [3.684, 9.664, 24.69], [8.932, 0.313, 24.277], [0.156, 9.194, 19.109], [5.426, 4.095, 22.894], [0.181, 4.428, 24.698], [7.181, 8.234, 23.156], [3.695, 4.009, 19.354], [0.178, 6.867, 24.623], [5.424, 6.822, 22.677], [0.537, 3.235, 17.062], [8.86, 6.757, 20.557], [5.436, 9.352, 22.874], [1.931, 6.827, 22.673], [7.139, 2.67, 21.18], [3.715, 5.437, 20.815], [7.176, 1.61, 24.661], [0.183, 9.665, 24.69], [0.181, 1.609, 24.651], [8.853, 1.713, 20.589], [3.683, 8.235, 23.153], [7.176, 6.868, 24.632], [7.121, 4.451, 18.393], [8.833, 4.944, 14.137], [8.784, 3.126, 19.094], [7.463, 0.355, 20.096], [8.923, 6.824, 22.674], [7.185, 9.664, 24.695], [7.161, 5.457, 20.208], [0.171, 5.421, 20.85], [10.366, 0.321, 20.408], [1.93, 5.576, 24.262], [1.95, 5.063, 18.992], [7.176, 2.981, 23.187], [0.207, 2.766, 21.012], [7.064, 9.559, 18.556], [8.928, 5.575, 24.264], [1.488, 7.576, 18.887], [7.169, 7.837, 21.129], [5.434, 0.313, 24.278], [1.934, 1.571, 22.698], [0.18, 4.044, 19.32], [8.931, 9.352, 22.872], [1.934, 0.313, 24.276], [5.586, 3.088, 19.095], [1.853, 1.134, 20.68], [1.795, 7.224, 16.931], [7.116, 6.464, 17.642], [1.916, 1.001, 15.456], [5.565, 8.19, 19.153], [5.24, 6.554, 15.22], [5.309, 7.173, 17.125], [5.361, 0.17, 18.876], [3.656, 8.086, 17.665], [8.224, 6.562, 13.522], [5.19, 4.027, 11.567], [3.11, 0.305, 17.902], [4.224, 4.294, 15.929], [8.063, 0.187, 17.164], [0.248, 5.891, 16.327], [3.194, 5.796, 16.417], [1.846, 1.525, 17.302], [9.764, 7.47, 12.934], [8.792, 0.531, 15.506], [6.208, 8.733, 16.794], [9.048, 6.79, 17.096], [3.86, 0.284, 20.777], [0.428, 5.522, 11.727], [0.859, 4.289, 14.178], [1.96, 8.748, 15.718], [10.041, 4.116, 15.639], [1.766, 9.886, 13.404], [4.99, 5.653, 18.629], [4.277, 3.796, 14.114], [3.853, 9.481, 19.27], [5.986, 0.356, 12.298]]}, "structure_after_r2SCAN": {"cell_angstrom": [10.5, 10.5, 30.0], "elements": "Si O Si Si Si O O Si O O Si O O O O O Si O Si O O O O Si O Si Si O O O O Si O O O Si Si Si O O O Si Si Si Si O Si O O O O O O Si O O Si O O O O O O O O O Si O O Si O O Hf Hf O O O O Hf O Hf O O O O O O O Hf O O O O Hf Hf O O O Hf Hf O O Hf Hf O O O Hf O O O O O O O Hf Hf O Hf O O O O O O O O Hf O Hf O Hf Hf O O Hf O Hf O Hf O Hf Hf O O O O Ta O O Nb O O Ta O O O Ta O Ta O Nb O O O O Ta O O O Ta O", "tags": "0001010000011000011101010110001101000011101101101010110000110100111010112122212111221112112122221221222122112211222122111122111212112112212211111111111111111111111111111111", "positions_angstrom": [[4.517, 4.554, 6.285], [3.075, 4.313, 6.979], [4.161, 9.939, 6.303], [7.353, 0.234, 12.448], [8.043, 7.101, 6.368], [4.57, 0.85, 10.176], [4.951, 3.144, 5.629], [3.866, 0.668, 8.783], [1.1, 3.578, 8.645], [8.564, 9.489, 8.734], [5.426, 1.963, 6.646], [9.958, 0.513, 10.67], [8.933, 2.382, 15.295], [9.339, 2.092, 8.374], [1.422, 2.11, 6.538], [8.844, 5.83, 5.772], [1.598, 0.598, 7.119], [6.399, 7.835, 13.439], [4.327, 0.544, 11.712], [7.936, 9.61, 11.41], [9.036, 8.365, 6.43], [2.285, 4.082, 12.122], [6.899, 2.22, 7.211], [0.746, 4.187, 12.628], [2.257, 0.732, 8.597], [5.575, 5.528, 11.332], [9.161, 9.577, 10.31], [7.51, 6.721, 7.866], [4.508, 1.939, 8.0], [8.569, 0.456, 6.477], [1.642, 7.684, 12.087], [0.128, 7.193, 11.774], [5.689, 4.797, 7.392], [9.472, 3.288, 10.486], [2.621, 10.382, 6.083], [6.006, 6.187, 8.164], [9.541, 4.578, 6.487], [8.461, 1.982, 6.992], [4.587, 6.403, 12.312], [5.677, 5.992, 9.763], [10.062, 8.204, 10.569], [9.264, 9.726, 7.267], [3.725, 3.455, 12.485], [2.569, 8.861, 12.7], [1.624, 3.633, 7.092], [8.121, 1.634, 12.094], [1.169, 10.14, 14.871], [5.227, 0.574, 5.831], [7.057, 5.686, 11.986], [0.638, 4.596, 6.228], [5.524, 4.232, 16.585], [5.017, 7.252, 7.444], [10.047, 10.139, 14.898], [4.905, 7.273, 13.666], [9.304, 4.631, 8.121], [4.519, 5.859, 5.294], [5.155, 7.275, 5.817], [0.322, 10.137, 7.311], [7.577, 10.551, 14.06], [3.431, 9.702, 11.632], [6.736, 7.377, 5.433], [2.919, 3.334, 16.933], [4.384, 8.617, 5.396], [4.37, 9.854, 7.942], [8.042, 7.248, 15.322], [0.13, 2.64, 12.452], [9.569, 1.948, 11.426], [8.979, 3.137, 5.97], [3.654, 8.293, 13.764], [10.008, 3.449, 9.006], [3.659, 1.837, 12.405], [9.909, 8.361, 17.078], [3.198, 3.169, 23.099], [1.422, 6.688, 20.485], [8.441, 1.758, 22.614], [3.2, 1.796, 24.574], [1.451, 4.287, 22.797], [3.199, 8.205, 20.75], [-0.301, 3.172, 23.094], [3.258, 2.932, 20.907], [5.078, 1.728, 20.4], [8.169, 4.785, 16.668], [4.946, 1.758, 22.613], [3.196, 7.056, 24.544], [1.495, 9.959, 19.715], [-0.42, 8.22, 20.866], [8.21, 8.39, 18.872], [1.453, 9.543, 22.785], [5.012, 6.816, 20.471], [-0.019, 0.588, 17.566], [6.698, 4.617, 24.618], [8.931, 5.86, 18.722], [3.195, 4.614, 24.619], [-0.299, 8.426, 23.065], [4.946, 5.765, 24.183], [8.447, 4.284, 22.802], [1.485, 2.655, 19.076], [3.204, 9.852, 24.603], [8.451, 0.502, 24.191], [-0.316, 9.387, 18.993], [4.946, 4.284, 22.807], [-0.3, 4.617, 24.612], [6.701, 8.423, 23.07], [3.226, 4.182, 19.277], [-0.302, 7.056, 24.537], [4.944, 7.012, 22.591], [0.117, 3.396, 17.09], [8.396, 6.932, 20.481], [4.956, 9.541, 22.788], [1.45, 7.016, 22.587], [6.662, 2.832, 21.092], [3.24, 5.621, 20.736], [6.696, 1.798, 24.575], [-0.298, 9.854, 24.603], [-0.3, 1.798, 24.564], [8.378, 1.88, 20.502], [3.202, 8.424, 23.067], [6.696, 7.057, 24.546], [6.699, 4.598, 18.333], [8.546, 4.978, 14.087], [8.32, 3.292, 19.012], [7.011, 0.526, 19.963], [8.442, 7.013, 22.588], [6.705, 9.853, 24.609], [6.698, 5.629, 20.145], [-0.293, 5.602, 20.766], [9.9, 0.518, 20.25], [1.45, 5.765, 24.176], [1.49, 5.257, 18.9], [6.696, 3.17, 23.1], [-0.261, 2.941, 20.922], [6.593, 9.68, 18.465], [8.448, 5.764, 24.178], [0.97, 7.741, 18.819], [6.705, 8.03, 21.033], [4.953, 0.502, 24.192], [1.454, 1.76, 22.612], [-0.261, 4.196, 19.232], [8.451, 9.542, 22.786], [1.454, 0.502, 24.189], [5.11, 3.246, 19.038], [1.41, 1.315, 20.593], [1.367, 7.348, 16.888], [6.649, 6.594, 17.546], [1.64, 1.11, 15.386], [5.117, 8.297, 19.064], [4.962, 6.484, 15.124], [4.812, 7.285, 17.08], [4.903, 0.286, 18.817], [3.168, 8.244, 17.701], [7.947, 6.61, 13.467], [4.901, 4.035, 11.507], [2.663, 0.539, 17.895], [3.908, 4.474, 15.821], [7.704, 0.161, 17.091], [-0.144, 6.009, 16.315], [2.954, 6.061, 16.404], [1.436, 1.729, 17.189], [9.519, 7.494, 12.936], [8.601, 0.591, 15.524], [5.65, 8.863, 16.695], [8.613, 6.939, 17.054], [3.382, 0.466, 20.718], [0.188, 5.532, 11.766], [0.608, 4.39, 14.236], [1.65, 8.834, 15.652], [9.653, 4.238, 15.606], [1.604, 9.978, 13.336], [4.551, 5.789, 18.574], [4.002, 3.831, 14.055], [3.382, 9.632, 19.212], [5.761, 0.288, 12.368]]}, "run_times": ["melt and quench of 2 cells with the learned potential PET-MAD, 64 runs (172 atoms): 3,466 to 6,627 s each on 4 vCPUs (AMD EPYC, Intel Xeon).", "r²SCAN relaxation, 128 runs (172 atoms): 137 to 808 s each on 16 vCPUs (AMD EPYC, Intel Xeon).", "HSE06 single point, 4 runs (172 atoms): 474 to 618 s each on 16 vCPUs (AMD EPYC)."]}